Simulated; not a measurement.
{"reaction": "[Ca(NMe2)2]2 → 2 Ca(NMe2)2", "what": "Splitting the dimer of bis(dimethylamido)calcium, in the gas", "ligands": {"NMe2": "dimethylamido"}, "about": "Each species is calculated as one uncharged molecule in vacuum, in its lowest form found, whatever its form in a real solid, liquid or vapour. Molecules are chosen to fill series, and some have never been made.", "series": ["Splitting the dimer of M(NMe2)2, in the gas", "Splitting the dimer of CaZ2, in the gas"], "method": {"program": "The DFT code, in Gaussian basis sets, with all electrons and scalar relativity (X2C).", "structures": "Shapes, conformers and spins were searched with the learned potential OrbMol-v2. The lowest few of each spin were then relaxed in PBE0-D3(BJ), which also gave the harmonic vibrations. That used x2c-TZVPPall on C and H, and the energies' basis on other atoms.", "energies": "Single points on those structures, each with a search for lower electronic states, in x2c-TZVPPall (quadruple zeta from K on) with added diffuse functions, and with no counterpoise correction. Open shells are unrestricted, and so is a singlet where that lowers it. Each species has the spin that is lowest in ωB97M-V, which is the main method. ωB97M(2) is a double hybrid.", "CCSD(T)": "On restricted Hartree–Fock orbitals, in x2c-TZVPPall, plus MP2's change on going to x2c-QZVPPall with added diffuse functions. Hf to Hg instead have cc-pwCVTZ-PP and cc-pwCVQZ-PP, with core potentials. The valence is correlated, with any shells just under it, and the rest is frozen. It isn't extrapolated to a complete basis.", "thermal_terms": "An ideal gas at 1 bar, of rigid rotors with PBE0-D3(BJ)'s unscaled harmonic vibrations. The entropy of modes under about 100 cm⁻¹ is damped by Grimme's formula. Only one conformer counts, so entropies and free energies of floppy molecules are rough. All the methods share these terms, and the spin–orbit shift.", "charges_and_bond_orders": "Intrinsic charges and spin populations come from the DFT code's own form of intrinsic atomic orbitals, and bond orders are Wiberg–Mayer indices in similar orbitals.", "spin_orbit_coupling": "Only degenerate radicals' first-order lowering is counted, from their PBE0 orbitals, or for a free atom from the DFT code's built-in PBE atom."}, "check_against_measurements": "This reaction counts as unchecked, as the check had too few cases like it. On 20 measured enthalpies of splitting dimers (halides of Li, Na, K, Al, Ga, In, Sn and Fe, and Al2Me6), ωB97M-V is off by a mean of 5 kJ/mol (3.1%), and passes the marks that were set beforehand.", "check_of_the_search": "Of 139 random reactions that were searched again, with 2.5 times the effort and other random starts, 0 of 263 species and 2 of 32 saddles came out over 4 kJ/mol lower. The largest fall in a barrier was 41 kJ/mol (13%). The reaction enthalpies moved by a mean of 0.1 kJ/mol (0.04%). That leaves out 1 whose repeat hadn't ended.", "products_less_reactants": {"enthalpy_at_298_K_kJ_per_mol": {"ωB97M-V": 270.7, "PBE0-D3(BJ)": 265.6, "r²SCAN-D4": 260.9, "ωB97M(2)": 277.8, "CCSD(T)": 294.9}, "agreement": "The 5 values agree on its sign. They span 34 kJ/mol, or 13% of ωB97M-V's.", "its_parts_kJ_per_mol": {"ωB97M-V electronic energy": 279.3, "spin–orbit shift": 0.0, "PBE0-D3(BJ) zero-point energy": -8.4, "heating to 298 K": -0.2}, "PBE0-D3(BJ)_entropy_at_298_K_J_per_mol_K": 188, "ωB97M-V_Gibbs_energy_at_1_bar_kJ_per_mol": {"298 K": 214, "500 K": 176, "700 K": 138}, "D3(BJ)_dispersion's_part_of_PBE0's_value_kJ_per_mol": 42.2}, "ceilings_on_the_rate": {"method": "A rough ceiling, as no path was searched: the equilibrium constant, times the rate at which the two products would rejoin if every collision of hard spheres 5 Å across did so, and at most kT/h. A barrier to rejoining, a change of spin or the need to line up makes the real rate lower, perhaps by powers of ten. It's the forward rate alone, in the high-pressure limit, so a small molecule at a reactor's pressure can be far slower, and a surface far faster. The rates aren't checked against measurements, and an error of 10 kJ/mol changes one 8-fold at 300 °C. The methods share their entropies, whose error can be tenfold too, and isn't in the spread.", "200 °C": {"log10_of_the_rate_per_s": {"ωB97M-V": -10.6, "PBE0-D3(BJ)": -10.0, "r²SCAN-D4": -9.5, "ωB97M(2)": -11.4, "CCSD(T)": -13.3}, "spread_across_methods_in_powers_of_ten": 3.7, "in_ωB97M-V": {"set_by": "the products' parting", "ΔH_kJ_per_mol": 268, "log10_of_the_prefactor_of_exp(−ΔH/RT)_per_s": 19.0}}, "300 °C": {"log10_of_the_rate_per_s": {"ωB97M-V": -5.4, "PBE0-D3(BJ)": -5.0, "r²SCAN-D4": -4.5, "ωB97M(2)": -6.1, "CCSD(T)": -7.6}, "spread_across_methods_in_powers_of_ten": 3.1, "in_ωB97M-V": {"set_by": "the products' parting", "ΔH_kJ_per_mol": 266, "log10_of_the_prefactor_of_exp(−ΔH/RT)_per_s": 18.8}}, "400 °C": {"log10_of_the_rate_per_s": {"ωB97M-V": -1.8, "PBE0-D3(BJ)": -1.4, "r²SCAN-D4": -1.1, "ωB97M(2)": -2.4, "CCSD(T)": -3.7}, "spread_across_methods_in_powers_of_ten": 2.6, "in_ωB97M-V": {"set_by": "the products' parting", "ΔH_kJ_per_mol": 265, "log10_of_the_prefactor_of_exp(−ΔH/RT)_per_s": 18.7}}}, "species": [{"species": "[Ca(NMe2)2]2", "name": "bis(dimethylamido)calcium dimer", "formula": "C8H24Ca2N4", "spin": "singlet", "starts_relaxed": {"by the learned potential": 72, "by DFT, until clearly higher": 1}, "in_PBE0-D3(BJ)": {"bonds_to_the_centre": [{"ligand": "NMe2", "count": 1, "distances_Å": {"Ca–N": 2.173}, "bond_order": 0.33, "relaxed_force_constant_N_per_m": 163, "ligand's_intrinsic_charge_e": -0.92}, {"ligand": "NMe2", "count": 1, "binds": "bridging", "distances_Å": {"Ca–N": [2.26, 2.494]}, "sum_of_those_bonds'_orders": 0.41, "ligand's_intrinsic_charge_e": -0.88}, {"ligand": "NMe2", "count": 1, "binds": "bridging", "distances_Å": {"Ca–N": [2.258, 2.483]}, "sum_of_those_bonds'_orders": 0.42, "ligand's_intrinsic_charge_e": -0.88}, {"ligand": "NMe2", "count": 1, "binds": "bridging", "distances_Å": {"Ca–N": [2.25, 2.506]}, "sum_of_those_bonds'_orders": 0.42, "ligand's_intrinsic_charge_e": -0.88}], "angles_degrees": {"N–Ca–N": [79, 80, 128, 130, 139]}, "distance_between_the_centres_Å": 2.981, "bond_order_between_the_centres": 0.0, "centre's_charge_e": {"intrinsic": 1.79, "Bader": 1.55}, "dipole_moment_D": 8.46, "highest_filled_level_eV": -4.19, "orbital_gap_eV": 2.78, "zero_point_energy_kJ_per_mol": 843.5, "entropy_at_298_K_J_per_mol_K": 669, "strongest_harmonic_infrared_bands_[cm⁻¹,km/mol]": [[956, 276], [2887, 496], [2916, 517], [2927, 561], [2936, 393]], "atoms_Å": "Ca 0.000 0.000 0.000; C 0.619 0.915 2.685; N -0.379 0.044 2.139; C -1.228 -0.452 3.175; H 0.204 1.805 3.197; H 1.288 1.312 1.897; H 1.288 0.424 3.418; H -1.995 -1.118 2.766; H -1.759 0.351 3.723; H -0.680 -1.028 3.947; C -1.697 -1.883 -1.664; N -0.319 -1.548 -1.929; C 0.441 -2.758 -2.133; H -2.188 -2.409 -2.501; H -1.817 -2.546 -0.787; H -2.294 -0.983 -1.476; H 0.049 -3.378 -2.959; H 1.490 -2.534 -2.368; H 0.463 -3.417 -1.247; Ca 0.722 0.216 -2.884; C 2.921 -0.694 -0.422; N 2.176 0.298 -1.159; C 2.919 1.536 -1.181; H 3.148 -0.380 0.612; H 3.895 -0.936 -0.882; H 2.368 -1.638 -0.359; H 3.924 1.426 -1.624; H 3.077 1.970 -0.178; H 2.392 2.305 -1.763; C -1.945 1.649 -2.443; N -0.656 1.622 -1.794; C -0.478 2.833 -1.029; H -2.097 0.755 -3.065; H -2.793 1.671 -1.735; H -2.078 2.527 -3.099; H -1.266 2.979 -0.269; H 0.482 2.830 -0.500; H -0.487 3.745 -1.651"}}, {"species": "Ca(NMe2)2", "name": "bis(dimethylamido)calcium", "formula": "C4H12CaN2", "spin": "singlet", "starts_relaxed": {"by the learned potential": 32, "by DFT, until clearly higher": 3}, "in_PBE0-D3(BJ)": {"bonds_to_the_centre": [{"ligand": "NMe2", "count": 2, "distances_Å": {"Ca–N": 2.145}, "bond_order": 0.36, "relaxed_force_constant_N_per_m": 180, "ligand's_intrinsic_charge_e": -0.93}], "angles_degrees": {"N–Ca–N": [142]}, "centre's_charge_e": {"intrinsic": 1.87, "Bader": 1.55}, "dipole_moment_D": 3.46, "highest_filled_level_eV": -4.85, "orbital_gap_eV": 3.45, "zero_point_energy_kJ_per_mol": 417.5, "entropy_at_298_K_J_per_mol_K": 429, "strongest_harmonic_infrared_bands_[cm⁻¹,km/mol]": [[514, 168], [967, 240], [1261, 176], [2868, 312], [2914, 1067]], "atoms_Å": "Ca 0.000 0.000 0.000; C 1.482 2.445 -0.417; N 1.423 1.179 -1.089; C 2.311 1.166 -2.212; H 1.184 3.302 -1.049; H 0.798 2.475 0.457; H 2.481 2.692 -0.013; H 2.270 0.202 -2.727; H 3.365 1.337 -1.927; H 2.068 1.943 -2.960; C -1.828 -1.921 1.148; N -0.927 -1.934 0.033; C -0.972 -3.201 -0.634; H -1.597 -2.678 1.921; H -2.887 -2.076 0.870; H -1.806 -0.945 1.680; H -1.978 -3.445 -1.022; H -0.287 -3.214 -1.486; H -0.687 -4.042 0.024"}}], "notes_on_the_results": {"remarks": ["The dimer is bridged by 3 NMe2."]}, "run_times": ["search over shapes, conformers and spins, with the learned potential OrbMol-v2, 2 runs (19 to 38 atoms): 73 to 749 s each on 4 vCPUs (AMD EPYC).", "PBE0-D3(BJ) relaxations and vibrations, in the DFT code (38 atoms): 490 s on 16 vCPUs (AMD EPYC).", "single points in four functionals, with PBE0's charges and bond orders, in the DFT code (38 atoms): 402 s on 16 vCPUs (AMD EPYC).", "PBE0-D3(BJ) relaxations and vibrations, in the DFT code (19 atoms): 250 s on 8 vCPUs (AMD EPYC).", "single points in four functionals, with PBE0's charges and bond orders, in the DFT code (19 atoms): 104 s on 8 vCPUs (AMD EPYC).", "CCSD(T) in a triple-zeta basis, and MP2 in a quadruple-zeta one, in the DFT code (38 atoms): 93 s on one H200.", "CCSD(T) in a triple-zeta basis, and MP2 in a quadruple-zeta one, in the DFT code (19 atoms): 239 s on 16 vCPUs (Intel Xeon)."]}